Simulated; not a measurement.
{"formula": "KTaO3", "space_group": "Pm-3m", "property": "a calculation that gave no result", "of": "the paramagnet's gap, local moments and mass enhancement, from its d electrons' repulsion", "method": {"name": "DFT+DMFT, starting from the crystal as relaxed in r²SCAN", "program": "Quantum ESPRESSO 7.5", "settings": {"double_counting": "following", "kelvin": 600, "anion_u": true}, "in_general": "Dynamical mean-field theory solves open d shells' density–density repulsion by quantum Monte Carlo, without magnetic order, spin–orbit coupling or correlations between atoms. It starts from DFT, with a fixed U lowering anions' p levels. U is from linear response (±0.5 eV), and J 70% of the atom's. Gaps are mostly within 1 eV of measurement (Fe₂O₃'s is nearly doubled), γ within about threefold. Some Mott insulators stay metallic. Its bands are r²SCAN's, or PBEsol's if that loop fails, lets a d count run away or loses a high spin. In our tests its gaps on r²SCAN's and PBEsol's bands differed by up to about 0.8 eV, either way. On r²SCAN's its γ was lower in 9 of 10 metals, typically by 15%, and so further below measurement in 8. On r²SCAN's bands over a third of the high-spin oxides of Mn, Fe and Co didn't settle, and so got no values. On PBEsol's, the fluoride MnF₂'s gap is 2 to 4 eV too narrow. Quantum ESPRESSO gives the bands and U. TRIQS gives the orbitals and lattice sums, and w2dynamics the Monte Carlo, which TRIQS repeats. Our own scripts run the loop, fit the self-energy, and derive gaps, masses and γ."}, "notes": ["Its times may leave out other runs that it had begun."], "structure": {"cell": {"a": 3.99}, "sites": [["K", "1a", 0, 0, 0], ["Ta", "1b", 0.5, 0.5, 0.5], ["O", "3c", 0, 0.5, 0.5]], "relaxed_in": "r²SCAN", "starting_structure": "a measured one from the Crystallography Open Database"}, "notes_on_the_results": {"notes": ["In PBEsol without spin, the d shell of Ta has under 0.25 states in the nearest 1.5 eV of the filled bands or of the empty ones. That is this method's cut-off, so it finds no open shell to correlate."]}, "run_times": {"this_calculation": ["Quantum ESPRESSO, PBEsol ground state with its orbital projections (5 atoms): 7 s on 16 vCPUs (Intel Xeon)."]}}